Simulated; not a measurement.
{"formula": "Na3CePu2Se6", "space_group": "C2/m", "property": "Bader charges", "method": {"name": "r²SCAN+rVV10, with Bader's analysis of the density", "program": "our DFT code", "known_error": "In our tests on over 100 crystals, our DFT code's and VASP's mean charges of an element differed by 0.01 e in the median, and by about 0.3 e at most, in perchlorates, where our DFT code's match a calculation with all the electrons."}, "notes": ["A Bader charge is not an oxidation state: in a salt it's usually smaller, and in an alloy it also counts how the atoms share the space.", "Our own script averages the atoms' charges, and gives any maximum of the density on a bond between two like atoms of a non-metal or metalloid to those atoms.", "The values leave out spin–orbit coupling.", "The remaining notes are on the crystal's structure and ground state.", "r²SCAN leaves the 4f electron of trivalent Ce at the Fermi level, which can make an insulator a metal. A partly filled 4f shell has several states in r²SCAN, and a calculation can end in one that is up to 0.1 eV per atom above the lowest.", "A partly filled 5f shell has several states in r²SCAN, and a calculation can end in one that is up to 0.1 eV per atom above the lowest, with another gap and another ranking of the magnetic orders.", "r²SCAN puts the filled 5f levels of plutonium too high and the empty ones too low, so the real gap may be much wider than r²SCAN's.", "r²SCAN+rVV10 can choose the wrong magnetic order, or give one to a crystal that really has none."], "caution": "The crystal's structure or ground state is in some doubt; see the notes after the results.", "structure": {"cell": {"a": 7.392, "b": 12.725, "c": 7.244, "beta": 109.72}, "sites": [["Na", "2a", 0, 0, 0], ["Na", "4g", 0, 0.3337, 0], ["Ce", "2d", 0, 0.5, 0.5], ["Pu", "4h", 0, 0.1667, 0.5], ["Se", "4i", 0.2419, 0, 0.7378], ["Se", "8j", 0.2474, 0.3313, 0.7378]], "relaxed_in": "r²SCAN+rVV10", "starting_structure": "a calculated one from the Alexandria database"}, "values": {"mean_charges_e": {"Na": 0.86, "Ce": 1.79, "Pu": 1.74, "Se": -1.31}, "mean_basin_volumes_Å3": {"Na": 9.7, "Ce": 21.1, "Pu": 21.6, "Se": 37.9}}, "ground_state": {"method": "r²SCAN+rVV10", "program": "our DFT code", "energy_above_hull_meV_per_atom": 0, "magnetic_order": "antiferromagnetic"}, "notes_on_the_results": {"notes": ["The remaining notes are on the crystal's structure and ground state.", "The ground state's moments on plutonium are the spins alone, without the orbital moments that spin–orbit coupling brings. The real moments on plutonium, and their order, may be quite different, or they may vanish.", "The ground state's band edges weren't searched for again with spin–orbit coupling, so its gap with that may be too wide."]}, "run_times": {"this_property": ["Our DFT code, r²SCAN+rVV10 single point with Bader charges (24 atoms, 75 k-points, spin-polarised): 2.2 min on 16 vCPUs (Intel Xeon)."]}}